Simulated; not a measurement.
{"formula": "Ba2NiCuAs2", "space_group": "P-6m2", "property": "optical response and colour of a metal", "method": {"name": "r²SCAN", "program": "dft", "known_error": "In our tests on 21 metals, its reflectance near 633 nm missed the measured one by 4 percentage points in the median, but by 19 to 28 in copper, TiN and AuAl₂, and in an earlier test by 38 in VN."}, "notes": ["The spectrum is that of independent particles, without local fields or spin–orbit coupling. The free electrons' damping isn't calculated, but taken as 0.1 eV. The transitions between bands are smeared by 0.1 eV, and their lifetimes, which would smooth peaks and dips, are left out.", "A reflectance is a flat surface's at normal incidence, and the colour is that of its mirror reflection in daylight. They and ε are means over polarisations. The film is free-standing and has that mean ε, and the sunlight is AM1.5G. The sphere is far smaller than the wavelength, and a value for a range is a mean over photon energy. The dip is the lowest clear local minimum from 390 to 750 nm, and its place is only rough.", "These are the figures of the magnetic order that is given, and can change much with that order. The plasma energy and colour can be far off if the moments are false.", "The lowest plasmon is taken as the first energy at which ε₁ rises through zero with an ε₂ under 2, or under 5 if that zero is sharp. The strongest peak of energy loss can lie far higher. Over 8 eV ε₁ often grazes zero, so the plasmon can be many eV wide, and another zero could have counted. Its energy hasn't been tested against measurement."], "caution": "The crystal's structure or ground state is in some doubt; see the notes after the results.", "values": {"unscreened_plasma_energy_of_free_electrons_eV": 2.91, "least_unscreened_plasma_energy_over_polarisations_eV": 0.25, "polarisation_of_plasmon_and_onset": "across c", "lowest_plasmon_eV": 11.26, "interband_onset_eV": null, "reflectance_percent": {"450 nm": 27, "550 nm": 35, "633 nm": 33, "650 nm": 32}, "permittivity_at_633_nm": {"ε1": 6.4, "ε2": 7.6}, "dip_in_reflectance": {"wavelength_nm": 420, "reflectance_percent": 25}, "interband_ε2": {"0.5 eV": 15, "0.75 eV": 29, "1 eV": 4.5, "1.25 eV": 5.1, "1.5 eV": 7.5, "2 eV": 7.9, "3 eV": 5.5, "5 eV": 5.7}, "colour_CIELAB": {"L*": 65, "a*": -4, "b*": 9, "C*": 10}, "sunlight_absorbed_by_an_opaque_piece_percent": 61, "daylight_through_a_10_nm_film_percent": 45, "width_of_hyperbolic_range_eV": 0.32, "absorption_of_a_small_sphere_in_water_um2_per_um3": {"400 to 700 nm": 17, "700 to 1350 nm": 10}, "mean_interband_ε2_from_800_to_2500_nm": 12}, "structure": {"cell": {"a": 4.223, "c": 9.527}, "sites": [["Ba", "2g", 0, 0, 0.244], ["Ni", "1c", "1/3", "2/3", 0], ["Cu", "1f", "2/3", "1/3", 0.5], ["As", "1d", "1/3", "2/3", 0.5], ["As", "1e", "2/3", "1/3", 0]], "relaxed_in": "r²SCAN", "starting_structure": "a calculated one from the Open Quantum Materials Database"}, "ground_state": {"method": "r²SCAN", "program": "dft", "energy_above_hull_meV_per_atom": 44, "magnetic_order": "ferromagnetic", "kind_of_order_is_decided_in_this_method": false}, "notes_on_the_results": {"notes": ["The free electrons' plasma energy is 2.91 eV (3.6 across c and 0.3 along c). The plasmon is given for light polarised across c, where the crystal conducts best. That polarisation's ε₁ first rises through zero at 1.31 eV, but with an ε₂ of 5.9 that is too damped to count as a plasmon. The lowest zero that is sharp, or has little loss, is the plasmon at 11.26 eV.", "Up to 8 eV, the mean ε₂ of the transitions between bands has local peaks of 31 at 0.7 eV, 8.9 at 2.3 eV, 8.2 at 3.8 eV and 8.6 at 5.6 eV. For light polarised across c, the ε₂ of the transitions between bands is already over 1 at 0.3 eV, the lowest energy that is looked at, so no onset is given. A clear window, in which it stays under 1 just above the plasmon, is looked for only where the plasmon lies under 5 eV.", "At 633 nm, depending on the polarisation, it reflects 32% across c and 36% along c, a contrast of 4 points.", "Between 0.5 and 5 eV, a small sphere of it in water absorbs with its most prominent peak at 4.80 eV, where its cross-section for each volume is 51 μm² per μm³ and ε is 0.78 + 6.0i for the polarisation that absorbs most. The sphere's plasmon needs ε₁ near −3.5 and a small ε₂.", "From 0.81 eV to 1.13 eV the crystal is hyperbolic: ε₁ is negative for one polarisation and positive for another, and in both larger in size than ε₂. The loss matters least at 0.92 eV, where ε is −22 + 9.3i across c and 12 + 2.6i along c. Its lower end is set by the negative ε₁, and just beyond it ε is −33 + 33i across c. Its upper end is set by the negative ε₁, and just beyond it ε is −5.9 + 6.0i across c.", "The remaining notes are on the crystal's structure and ground state.", "The magnetic order is undecided, since the lowest states are too close to rank with confidence. DFT often gives a metal weak moments that the real one lacks, so this one's may not be real."]}, "run_times": {"this_property": ["r²SCAN single point with independent-particle optics (6 atoms, 864 k-points, 101 bands, k·p interpolation between the k-points, spin-polarised): 3.7 min on 4 vCPUs (AMD EPYC)."]}}